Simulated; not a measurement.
{"formula": "Hf3VRh2", "space_group": "P4/mmm", "property": "orbital make-up of the electronic states", "method": {"name": "r²SCAN, with Löwdin's projections of the states", "program": "our DFT code", "known_error": "In our tests on 61 crystals, our DFT code and VASP agreed within 0.05 eV on a centre and 1 point on a share nine times in ten, but another choice of orbitals often changes a share by 10 to 60% of itself, and typically moves a centre by 0.1 eV, or by 0.3 for an early metal's d and 0.7 for a metal's p."}, "notes": ["Our DFT code projects the states on free atoms' orbitals, made orthogonal by Löwdin's method, and our own script averages over energy, so counts and shares are approximate.", "A shell's centre is the mean energy of the middle 80% of its filled states, over all its element's atoms, and its marks are the means around their 10% and 90% points. Its count includes its share of the bonds, so a formally empty shell has one too.", "Energies are from the Fermi level, and states are counted down to −12 eV, or −17 for Hf 5d and V 3d. A shell may have gaps between its marks, so its centre is a mean and needn't be a level. Weight in a distant band can pull a mark far out, and the centre too.", "Densities of states are of both spins, and are converged to about 5%, except beside narrow peaks and in dips. Those at the Fermi level are averaged over about 0.1 eV, so beside a steep edge they take in its tail.", "The rest of the states lies in shells that aren't named, such as most elements' outer s, or in no orbital, as between the atoms. Most metals' empty p shells aren't projected on, so their neighbours' counts and shares take in part of that weight.", "These states are calculated without spin–orbit coupling, which would split Hf 5d.", "The remaining notes are on the crystal's structure and ground state.", "A non-collinear magnetic order, of which none was calculated, may be lower.", "r²SCAN can give a metal moments that are too large, or that the real one lacks, and can choose the wrong order."], "caution": "The crystal's structure or ground state is in some doubt; see the notes after the results.", "structure": {"cell": {"a": 3.3, "c": 9.654}, "sites": [["Hf", "1a", 0, 0, 0], ["Hf", "2g", 0, 0, 0.3289], ["V", "1d", 0.5, 0.5, 0.5], ["Rh", "2h", 0.5, 0.5, 0.1606]], "relaxed_in": "r²SCAN", "starting_structure": "a calculated one from the Alexandria database"}, "values": {"filled_shells": {"Hf 5d": {"electrons_per_atom": 3.0, "centre_eV": -2.73, "lower_mark_eV": -4.8, "upper_mark_eV": -0.6}, "V 3d": {"electrons_per_atom": 3.9, "centre_eV": -1.67, "lower_mark_eV": -3.1, "upper_mark_eV": -0.7}, "Rh 4d": {"electrons_per_atom": 8.3, "centre_eV": -3.4, "lower_mark_eV": -4.7, "upper_mark_eV": -1.8}}, "states_at_the_fermi_level_per_eV_per_atom": 0.68, "mean_states_per_eV_per_atom_in_ranges_from_the_fermi_level": {"−1.5 to 0 eV": 0.68, "−0.3 to 0 eV": 0.66, "0 to 0.3 eV": 0.78, "0 to 1.5 eV": 1.02}, "shares_at_the_fermi_level_percent": {"Hf 5d": 48, "Rh 4d": 21, "V 3d": 17, "the rest": 15}, "states_at_the_fermi_level_per_eV_per_atom_of_its_element": {"Hf 5d": 0.65, "V 3d": 0.68, "Rh 4d": 0.42}}, "ground_state": {"method": "r²SCAN", "program": "our DFT code", "energy_above_hull_meV_per_atom": 14, "magnetic_order": "antiferromagnetic"}, "notes_on_the_results": {"notes": ["Within 1.5 eV of the Fermi level the density of states, per eV and atom and averaged over about 0.1 eV, is highest (1.26) at +1.00 eV. Within 1.5 eV of the Fermi level it is lowest (0.41) at −0.75 eV.", "The remaining notes are on the crystal's structure and ground state.", "In its magnetic order, a distortion strains the crystal by up to 1.1% and shifts atoms by up to 0.02 Å, which is averaged out in the structure that is given."]}, "run_times": {"this_property": ["Our DFT code, r²SCAN single point with density of states (24 atoms, 7×7×7 k-mesh, 12×12×12 k-mesh for the density of states, spin-polarised): 6.8 min on 16 vCPUs (AMD EPYC)."]}}